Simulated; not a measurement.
{"property": "XPS core-level shifts at a defect", "host": "crystalline InGaZnO₄, with Ga and Zn ordered in rows", "formula": "InGaZnO4", "space_group": "P2/m", "defect": "N on a site of O next to Si on a site of Ga", "symbol": "N_O–Si_Ga(0)", "charge": 0, "series": ["Core-level shifts of N in crystalline InGaZnO₄, with Ga and Zn ordered in rows", "Core-level shifts of Si in crystalline InGaZnO₄, with Ga and Zn ordered in rows", "Core-level shifts of the host's atoms around a guest on a site of O next to Si on a site of Ga in crystalline InGaZnO₄, with Ga and Zn ordered in rows"], "method": "Every value is calculated by DFT, and not measured, in the plane-wave PAW program VASP 6.6.1. The cell has 168 sites, on a lattice from r²SCAN in our DFT code, with one mean-value k-point, a cutoff of 410 eV, a finer grid for the density than usual and the PAW files Ga_d_GW, In_d, N, O, Si_GW and Zn. The start is the lowest state of this charge in an earlier search of many sites, shapes and spins, in r²SCAN and HSE06. Its relaxation is in the meta-GGA r²SCAN, as a closed shell. That state's bonds, charges and core levels are used to choose at most three atoms, within 5.5 Å of the defect. On that structure, r²SCAN, the screened hybrid HSE06 and the GGA PBEsol give each one's binding energy as the difference of two total energies (ΔSCF), without and with a whole core hole. Its electron leaves the cell, the valence electrons relax, and the atoms and the other core electrons are held. The hole has no spin, and there is no spin–orbit coupling. Such an energy holds a constant of the PAW file, so only its shift is given, from a reference in the same supercell. Our own code aligns each cell with the perfect one by its far atoms' core levels, and takes out the potential of a charged defect's images, as Kumagai and Oba's point charges (Phys. Rev. B 89, 195205) in the crystal's calculated static permittivity. Bader charges are from critic2, with the smooth valence density summed in the whole density's basins, so they can differ from all-electron ones. The warm-ups start from neutral atoms' density, which in a charged cell draws a harmless warning from VASP's mixer (BRMIX).", "definitions": "A positive shift is to a higher binding energy. It's that between two peaks of one sample, with one Fermi level, in the limit of few defects. A defect that moves the Fermi level also moves all the peaks together, which isn't counted. A charged defect's own potential is counted, with no screening by free carriers or by a nearby defect of the other sign. The initial-state part is from the Kohn–Sham core level in the ground state, and the screening part is the rest, which is negative where the electrons screen the hole better than at the reference. The final state is the one that an SCF with a closed shell reached, and there are no satellites, widths or intensities. Few atoms lie beside a dilute defect, so a shift doesn't show that its peak could be seen. A small v is a vacancy.", "lab_check": "This method missed its lab check, whose mark was a mean miss of 25%. On 36 shifts of a host's atom with one or two known bonds changed, r²SCAN's mean miss was 0.63 eV, or 56% of the measured shifts' mean size (59% in HSE06 and 52% in PBEsol). Of the 34 that were measured at 0.3 eV or more, it gave 33 the right sign and 1 almost no shift, but it gave the smaller shift of Si–H in silicon the wrong sign. All are lines of O, C, Si, Ge or As, so no metal's line was checked, and none was measured at a lone defect in a bulk crystal. They are of the same bond at a surface, at an interface or in a film, where its strain, screening and charge differ. Our shift was too large in 13 of the 14 where our defect was charged (mostly O–H), and too small in 15 of the 22 where it was neutral. On 6 shifts between two forms of a guest, mostly in heavily doped or implanted samples, r²SCAN's mean miss was 2.55 eV (89%), with every sign right. Most of that miss is from two shifts in SiO₂ between forms of opposite charge, which it made about 2.5 times too large.", "known_error": "In our tests in r²SCAN, a cell about twice as large moved 35 shifts at 16 charged defects by a mean 0.02 eV (1.5% of their mean size) and at most 0.08, and 12 shifts at 6 neutral ones by a mean 0.04 eV (6%) and at most 0.15, at a deep defect in silicon. A cutoff of 600 eV with harder PAW files for the light elements moved 20 shifts by a mean 0.01 eV (0.7%). Like atoms' core levels in the perfect cells differ by up to 0.04 eV, and mostly by under 0.01, so a shift of under 0.1 eV means little. Searching 61 defects again, with three times the random moves, found a lower state at 7 of their 183 stable charges (4%).", "notes": ["In our tests on a few gas molecules, the frozen core of this PAW file for Si made Si 2p shifts about 10% larger than all-electron ΔSCF's in PySCF with bonds to F or Cl, and about 20% with bonds to O."], "lines": [{"line": "N 1s", "atom": "N1", "which": "the defect's own N", "neighbours_in_r²SCAN": "1 Si at 1.70 Å, 1 Ga at 1.93 Å and 2 Zn at 1.98 to 2.18 Å", "Bader_charge_in_r²SCAN_e": -1.88, "against": "the line of N_O(-1) in the same crystal", "shift_eV": {"r²SCAN": 0.78, "HSE06": 0.81, "PBEsol": 0.7}, "agreement_between_methods": "The three methods agree on the sign. They span 0.11 eV, or 14% of their mean size.", "parts_in_r²SCAN_eV": {"initial_state": 0.54, "screening": 0.24}, "alignment_and_images_included_in_r²SCAN_eV": 0.29, "reference_sites_in_r²SCAN": [{"neighbours": "2 Ga at 1.87 Å and 2 Zn at 1.93 to 2.07 Å", "Bader_charge_e": -1.57}]}, {"line": "Si 2p", "atom": "Si2", "which": "the defect's own Si", "neighbours_in_r²SCAN": "3 O at 1.66 to 1.69 Å and 1 N at 1.70 Å", "Bader_charge_in_r²SCAN_e": 3.16, "against": "the line of Si_Ga(+1) in the same crystal", "shift_eV": {"r²SCAN": -0.98, "HSE06": -1.0, "PBEsol": -0.89}, "agreement_between_methods": "The three methods agree on the sign. They span 0.11 eV, or 11% of their mean size.", "parts_in_r²SCAN_eV": {"initial_state": -0.83, "screening": -0.15}, "alignment_and_images_included_in_r²SCAN_eV": -0.28, "reference_sites_in_r²SCAN": [{"neighbours": "4 O at 1.64 to 1.67 Å", "Bader_charge_e": 3.2}]}, {"line": "O 1s", "atom": "O3", "which": "the O whose bonds the defect changes most, or one of several such, which is on or near a site of its own, 1.7 Å from the nearest part of the defect", "neighbours_in_r²SCAN": "1 Si at 1.66 Å and 2 Zn at 2.03 to 2.05 Å", "Bader_charge_in_r²SCAN_e": -1.5, "against": "the line of O on the same kind of site in the perfect crystal", "shift_eV": {"r²SCAN": 0.46, "HSE06": 0.46, "PBEsol": 0.4}, "shift_from_the_mean_line_of_all_its_sites_eV": {"r²SCAN": 0.54, "HSE06": 0.53, "PBEsol": 0.49}, "agreement_between_methods": "The three methods agree on the sign. They span 0.06 eV, or 14% of their mean size.", "parts_in_r²SCAN_eV": {"initial_state": 0.14, "screening": 0.32}, "alignment_and_images_included_in_r²SCAN_eV": 0.0, "reference_sites_in_r²SCAN": [{"is_this_atom's": true, "share": 0.25, "neighbours": "2 Ga at 1.88 to 2.15 Å and 2 Zn at 1.97 to 1.98 Å", "Bader_charge_e": -1.3, "shift_from_the_mean_eV": 0.07}, {"share": 0.25, "neighbours": "2 Ga at 1.89 to 1.90 Å and 2 Zn at 1.99 to 2.34 Å", "Bader_charge_e": -1.3, "shift_from_the_mean_eV": 0.27}, {"share": 0.25, "neighbours": "1 Zn at 1.98 Å and 3 In at 2.15 to 2.17 Å", "Bader_charge_e": -1.28, "shift_from_the_mean_eV": -0.24}, {"share": 0.25, "neighbours": "1 Ga at 1.94 Å and 3 In at 2.21 to 2.23 Å", "Bader_charge_e": -1.3, "shift_from_the_mean_eV": -0.1}]}], "structure_in_r²SCAN": {"shape": "One N lies on a 4-fold site of O, with 1 Si at 1.70 Å, 1 Ga at 1.93 Å and 2 Zn at 1.98 to 2.18 Å. One Si lies on a 5-fold site of Ga, with 3 O at 1.66 to 1.69 Å and 1 N at 1.70 Å. Those two atoms are 1.70 Å apart. The site of O that holds N is of kind 2 of 4, which has 2 Ga at 1.90 Å and 2 Zn at 1.99 to 2.34 Å in the perfect crystal.", "largest_force_eV_per_Å": 0.04, "triplet_above_the_closed_shell_at_this_structure_and_k_point_eV": 2.28, "nearest_and_most_shifted_atoms": {"columns": "atom, x, y and z (Å from the defect's middle), Bader charge (e), and initial-state shift (eV; Ga 2p, N 1s, O 1s, Si 2p and Zn 2p) from its own site in the perfect crystal, or for one of the defect's own atoms from its reference", "rows": ["N1 -0.004 0.810 0.261 -1.88 +0.54", "Si2 0.004 -0.809 -0.261 +3.16 -0.83", "O3 -1.358 -1.660 0.150 -1.50 +0.14", "O4 0.022 -0.847 -1.949 -1.49 +0.39", "O5 1.381 -1.702 0.140 -1.49 +0.38", "Ga6 -1.572 1.905 0.008 +1.86 -0.19", "Zn7 1.594 1.932 -0.059 +1.28 -0.05", "Zn8 0.047 0.989 2.429 +1.32 -0.42", "O9 -1.671 1.972 2.214 -1.31 -0.33", "O10 -0.034 -0.952 2.590 -1.30 -0.69", "O11 -1.631 1.986 -1.966 -1.30 -0.07", "O12 1.761 2.051 2.365 -1.31 -0.32", "O13 1.645 2.000 -2.069 -1.28 -0.06", "O14 -3.242 1.067 0.308 -1.30 -0.12", "Zn15 -3.240 -0.866 -0.065 +1.34 +0.17", "Ga16 1.603 -3.669 0.006 +1.93 +0.28", "O17 0.068 1.109 4.511 -1.27 -0.27"]}, "references": {"N_O(-1)": "One N lies on a 4-fold site of O, with 2 Ga at 1.87 Å and 2 Zn at 1.93 to 2.07 Å. The site of O that holds N is of kind 2 of 4, which has 2 Ga at 1.90 Å and 2 Zn at 1.99 to 2.34 Å in the perfect crystal.", "Si_Ga(+1)": "One Si lies 0.30 Å from a 5-fold site of Ga, with 4 O at 1.64 to 1.67 Å."}, "primitive_cell_Å": ["6.6346 0.0248 0.0275", "-1.6479 2.8543 0.0000", "1.6985 0.9806 8.6074"], "supercell_matrix": [[-2, -3, 1], [0, 3, -1], [-1, -3, -1]], "nearest_image_Å": 13.2}, "run_times": ["r²SCAN relaxation in VASP, with core levels and a triplet's single point, 3 runs (168 atoms): 1,348 to 3,899 s each on 16 vCPUs (AMD EPYC, Intel Xeon).", "r²SCAN relaxation of the perfect cell in VASP, with core levels (168 atoms): 1,183 s on 16 vCPUs (AMD EPYC).", "r²SCAN single point in VASP, and its Bader charges in critic2, 4 runs (168 atoms): 760 to 1,279 s each on 16 vCPUs (AMD EPYC).", "r²SCAN single points without a core hole and with each, in VASP, from a semilocal warm-up, 4 runs (168 atoms): 1,189 to 3,052 s each on 16 vCPUs (AMD EPYC).", "HSE06 single point without a core hole, in VASP, from a semilocal warm-up, 4 runs (168 atoms): 2,143 to 4,164 s each on 16 vCPUs (AMD EPYC, Intel Xeon).", "HSE06 single point with a core hole, in VASP, from a semilocal warm-up, 9 runs (168 atoms): 2,625 to 4,472 s each on 16 vCPUs (AMD EPYC, Intel Xeon).", "PBEsol single points without a core hole and with each, in VASP, from a semilocal warm-up, 4 runs (168 atoms): 1,047 to 3,202 s each on 16 vCPUs (AMD EPYC).", "PBEsol single point without a core hole, in VASP, from a semilocal warm-up (168 atoms): 293 s on 16 vCPUs (AMD EPYC)."]}